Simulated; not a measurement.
{"material": "amorphous Ga₀.₉Lu₀.₁O₁.₀₉N₀.₂₇ on GaN", "family": "amorphous insulators on GaN and silicon carbide", "design": {"channel": "GaN", "host": "Ga", "guest": "Lu", "share": 0.1, "nitrogen": 0.2}, "what": "one cell of amorphous Ga₀.₉Lu₀.₁O₁.₀₉N₀.₂₇", "formula": "Ga47Lu5N14O57", "method": "Quenched from the melt with the learned potential PET-MAD, which also gave the vibrations, and relaxed with its cell in r²SCAN (our DFT code). The gap with vibrations is from one snapshot, so its difference from the gap at rest is noisy. A gap is at Γ. It passes over one filled level for every 20 anions, and up to as many empty ones that are spread over fewer than ten atoms. The optical permittivity is from r²SCAN in VASP.", "check_against_measurements": {"summary": "Barriers for holes were compared with 18 photoemission values from three groups, mostly of simple oxides on GaN. A change of insulator within one group's values was 0.63 eV off, against 1.03 eV for predicting no change, but among the metal oxides alone it was hardly better than predicting no change. Barriers for electrons failed the same check (1.6 eV off, no better than no change), and oxynitrides, the interface's own dipole and the other properties are unchecked.", "properties": {"barrier for holes": {"bar": "missed, with an error in a change of 0.63 eV, where 0.5 was allowed and predicting no change gives 1.03", "least_change_taken_as_resolved": "0.65 eV"}}, "failed": {"barrier for electrons": "an error in a change of 1.63 eV, against a bar of 0.50 and 1.60 for predicting no change"}}, "known_limit": "Against 12 measured cases on GaN and SiC, ten of this method's conduction edges were within about 0.8 eV, as often high as low. MgO's was about 3 eV too low, and that of an oxide of Al and Ti 1.5 eV too high. So a change in the barrier for electrons between insulators was no better than predicting none.", "caveats": ["By our own rule, a cell is partly crystallised if its cations' strongest Bragg peak is over half a perfect crystal's. Glassy ones have 0.15 to 0.4 of it, and some lie between.", "The hybrid's gaps of these glasses can miss those of real films by about 2 eV either way. Silica's is 9.9 eV against a measured 8.9 (Afanas'ev and Stesmans, 2000), and MgO's barriers on GaN are 2.3 eV for holes and 0.1 for electrons, against a measured 1.2 and 2.8 (Supardan and colleagues, 2019)."], "quench_ps": 13.8, "partly_crystallised": false, "density_g_cm3": 5.315, "optical_permittivity_zz": 3.726, "gap_ev": {"r2scan": 2.354, "hse06": 3.326, "dielectric_dependent_pbe0": 4.213, "dielectric_dependent_pbe0_with_vibrations": 4.194}, "cations": {"Ga": {"anions_around": 4.191, "median_bond_angstrom": 1.897}, "Lu": {"anions_around": 6.6, "median_bond_angstrom": 2.253}}, "largest_force_left_ev_angstrom": 0.049, "structure_from_learned_potential": {"lattice_angstrom": [[11.853, 0.0, 0.0], [0.0, 11.853, 0.0], [0.0, 0.0, 11.853]], "sites_fractional": [["Ga", 0.8132, 0.5537, 0.5174], ["Ga", 0.9311, 0.4849, 0.1666], ["O", 0.4496, 0.9259, 0.9325], ["Ga", 0.3425, 0.5798, 0.5643], ["N", 0.9468, 0.1265, 0.2598], ["O", 0.8704, 0.8787, 0.115], ["O", 0.8098, 0.7011, 0.4612], ["Ga", 0.5761, 0.9063, 0.0243], ["Ga", 0.3349, 0.8345, 0.9944], ["O", 0.4143, 0.6148, 0.3078], ["Ga", 0.3765, 0.9207, 0.229], ["O", 0.83, 0.226, 0.0535], ["Ga", 0.5217, 0.7087, 0.6484], ["N", 0.6228, 0.6313, 0.1731], ["N", 0.8622, 0.1938, 0.5116], ["N", 0.1097, 0.359, 0.5656], ["Ga", 0.2029, 0.2557, 0.4834], ["Ga", 0.6638, 0.6587, 0.0282], ["N", 0.7782, 0.9686, 0.4571], ["Ga", 0.4017, 0.067, 0.8811], ["O", 0.9685, 0.9745, 0.565], ["O", 0.3546, 0.3782, 0.1367], ["O", 0.9357, 0.4676, 0.0121], ["O", 0.662, 0.7157, 0.7277], ["Ga", 0.1052, 0.0261, 0.5177], ["Ga", 0.4173, 0.4647, 0.7805], ["O", 0.2685, 0.8053, 0.2754], ["O", 0.5643, 0.104, 0.4579], ["Ga", 0.5382, 0.2849, 0.8843], ["O", 0.3291, 0.16, 0.9803], ["O", 0.9608, 0.5296, 0.4536], ["Ga", 0.0303, 0.9959, 0.9038], ["Ga", 0.6914, 0.1571, 0.094], ["Lu", 0.1746, 0.6333, 0.8258], ["O", 0.5123, 0.5823, 0.7656], ["Ga", 0.8337, 0.0627, 0.5982], ["O", 0.5506, 0.3985, 0.2683], ["O", 0.168, 0.2159, 0.1346], ["Ga", 0.4901, 0.3095, 0.1473], ["Ga", 0.7166, 0.8585, 0.7025], ["O", 0.0649, 0.9917, 0.0582], ["O", 0.526, 0.1384, 0.8287], ["O", 0.3653, 0.7295, 0.6362], ["Ga", 0.626, 0.9696, 0.4952], ["O", 0.3039, 0.0412, 0.763], ["Ga", 0.1362, 0.7539, 0.5273], ["O", 0.5047, 0.8557, 0.1639], ["Ga", 0.9616, 0.9955, 0.1784], ["O", 0.6983, 0.275, 0.8279], ["O", 0.0352, 0.8719, 0.2461], ["N", 0.685, 0.0308, 0.9936], ["O", 0.0951, 0.9182, 0.7872], ["Lu", 0.2588, 0.8704, 0.7111], ["Ga", 0.8793, 0.8464, 0.5086], ["O", 0.1802, 0.354, 0.3535], ["Ga", 0.9837, 0.8069, 0.7652], ["O", 0.7118, 0.5007, 0.4022], ["O", 0.2716, 0.7783, 0.869], ["O", 0.6576, 0.5351, 0.9392], ["Ga", 0.9521, 0.5364, 0.8747], ["Ga", 0.1598, 0.4013, 0.7092], ["Ga", 0.4363, 0.3126, 0.567], ["O", 0.454, 0.2165, 0.2867], ["Ga", 0.4189, 0.1135, 0.401], ["O", 0.1967, 0.9018, 0.5383], ["Ga", 0.6732, 0.5669, 0.781], ["Ga", 0.4817, 0.6912, 0.1881], ["O", 0.3621, 0.6995, 0.0775], ["O", 0.1135, 0.1259, 0.9029], ["Lu", 0.2588, 0.3367, 0.9905], ["O", 0.9791, 0.3521, 0.2378], ["N", 0.9305, 0.6307, 0.218], ["O", 0.9207, 0.2836, 0.7267], ["O", 0.1171, 0.1445, 0.6278], ["N", 0.2805, 0.9503, 0.1006], ["O", 0.3528, 0.4282, 0.4971], ["N", 0.7329, 0.0175, 0.7135], ["O", 0.5875, 0.8576, 0.5938], ["O", 0.2124, 0.5546, 0.231], ["O", 0.1197, 0.7363, 0.0801], ["Lu", 0.3492, 0.4359, 0.3042], ["Ga", 0.1099, 0.4754, 0.454], ["O", 0.1394, 0.1354, 0.4034], ["Ga", 0.9841, 0.2539, 0.5906], ["Ga", 0.0853, 0.2272, 0.2668], ["Ga", 0.8552, 0.2599, 0.2047], ["O", 0.8179, 0.4801, 0.823], ["O", 0.0093, 0.7763, 0.444], ["Ga", 0.7916, 0.9017, 0.9821], ["Ga", 0.2674, 0.6647, 0.3302], ["O", 0.4206, 0.3851, 0.9125], ["O", 0.116, 0.7332, 0.6799], ["O", 0.2256, 0.2966, 0.7991], ["O", 0.9006, 0.9182, 0.8756], ["O", 0.2098, 0.5193, 0.9699], ["O", 0.8632, 0.8037, 0.6645], ["O", 0.9937, 0.6872, 0.8713], ["O", 0.5048, 0.5913, 0.5379], ["O", 0.0632, 0.4951, 0.7777], ["Ga", 0.1878, 0.1481, 0.768], ["Ga", 0.6672, 0.5044, 0.2511], ["O", 0.3452, 0.1963, 0.5149], ["N", 0.7204, 0.1859, 0.2679], ["Ga", 0.2011, 0.0897, 0.0498], ["N", 0.6746, 0.7976, 0.9653], ["Ga", 0.9708, 0.758, 0.1436], ["O", 0.2829, 0.5151, 0.7095], ["Ga", 0.8297, 0.1091, 0.3764], ["Ga", 0.6804, 0.0996, 0.836], ["Ga", 0.2258, 0.6131, 0.089], ["Ga", 0.7904, 0.3597, 0.7179], ["N", 0.7221, 0.4831, 0.6326], ["N", 0.5939, 0.2738, 0.0393], ["O", 0.779, 0.4263, 0.1703], ["O", 0.4836, 0.3446, 0.7063], ["O", 0.3847, 0.9743, 0.3667], ["Ga", 0.6064, 0.475, 0.518], ["N", 0.207, 0.6157, 0.471], ["Ga", 0.9335, 0.663, 0.3676], ["O", 0.5703, 0.3262, 0.487], ["Ga", 0.6012, 0.2518, 0.3513], ["Ga", 0.1665, 0.8617, 0.1673], ["Lu", 0.7636, 0.384, 0.9849]]}, "structure_after_r2scan": {"lattice_angstrom": [[12.204, 0.23, 0.313], [0.23, 11.644, 0.261], [0.313, 0.261, 11.582]], "sites_fractional": [["Ga", 0.813, 0.5479, 0.497], ["Ga", 0.9237, 0.4639, 0.1731], ["O", 0.4592, 0.9258, 0.913], ["Ga", 0.3435, 0.5919, 0.5591], ["N", 0.9449, 0.0901, 0.2632], ["O", 0.8697, 0.8585, 0.0946], ["O", 0.8074, 0.7011, 0.4425], ["Ga", 0.5754, 0.9119, 0.0094], ["Ga", 0.3456, 0.8312, 0.9728], ["O", 0.4128, 0.6437, 0.3121], ["Ga", 0.3594, 0.9307, 0.2096], ["O", 0.8266, 0.2058, 0.0565], ["Ga", 0.5218, 0.7101, 0.6441], ["N", 0.6323, 0.6481, 0.1584], ["N", 0.8868, 0.1789, 0.516], ["N", 0.1075, 0.3694, 0.5761], ["Ga", 0.2006, 0.2695, 0.4776], ["Ga", 0.6654, 0.6633, 0.0037], ["N", 0.7792, 0.9665, 0.4893], ["Ga", 0.4042, 0.0712, 0.8665], ["O", 0.9799, 0.9727, 0.6168], ["O", 0.3535, 0.366, 0.1487], ["O", 0.936, 0.4327, 0.0168], ["O", 0.6772, 0.6959, 0.6871], ["Ga", 0.098, 0.0343, 0.5279], ["Ga", 0.4147, 0.4804, 0.7795], ["O", 0.248, 0.8273, 0.2673], ["O", 0.5536, 0.0896, 0.4765], ["Ga", 0.5383, 0.2913, 0.8986], ["O", 0.3302, 0.1615, 0.9713], ["O", 0.9642, 0.5401, 0.4438], ["Ga", 0.0354, 0.9956, 0.9135], ["Ga", 0.6873, 0.1493, 0.1054], ["Lu", 0.1464, 0.667, 0.8561], ["O", 0.5132, 0.5948, 0.7725], ["Ga", 0.8433, 0.0562, 0.6199], ["O", 0.5335, 0.4313, 0.2595], ["O", 0.1652, 0.2045, 0.1359], ["Ga", 0.4962, 0.3171, 0.1626], ["Ga", 0.7005, 0.8376, 0.7497], ["O", 0.0616, 0.9812, 0.0696], ["O", 0.5257, 0.1512, 0.8299], ["O", 0.3704, 0.7411, 0.6125], ["Ga", 0.6348, 0.9871, 0.567], ["O", 0.3089, 0.0448, 0.7533], ["Ga", 0.1219, 0.7601, 0.5282], ["O", 0.4991, 0.8685, 0.1523], ["Ga", 0.9481, 0.9561, 0.1836], ["O", 0.6965, 0.2752, 0.8312], ["O", 0.0226, 0.8196, 0.2292], ["N", 0.6809, 0.0306, 0.9963], ["O", 0.109, 0.8939, 0.8195], ["Lu", 0.269, 0.8722, 0.699], ["Ga", 0.8521, 0.8229, 0.5251], ["O", 0.1887, 0.3818, 0.3582], ["Ga", 0.9859, 0.8554, 0.7361], ["O", 0.7101, 0.4995, 0.3943], ["O", 0.2952, 0.7653, 0.85], ["O", 0.6625, 0.5319, 0.9291], ["Ga", 0.9491, 0.5248, 0.8857], ["Ga", 0.1662, 0.4229, 0.7128], ["Ga", 0.431, 0.3196, 0.5644], ["O", 0.4827, 0.2092, 0.2923], ["Ga", 0.4189, 0.1095, 0.4047], ["O", 0.1876, 0.9052, 0.5347], ["Ga", 0.674, 0.5565, 0.7652], ["Ga", 0.4899, 0.7026, 0.1846], ["O", 0.3809, 0.6997, 0.0672], ["O", 0.1188, 0.122, 0.9035], ["Lu", 0.2665, 0.3393, 0.9996], ["O", 0.9691, 0.3228, 0.2473], ["N", 0.9366, 0.6136, 0.2057], ["O", 0.9151, 0.2584, 0.7359], ["O", 0.1225, 0.1474, 0.6338], ["N", 0.2753, 0.9424, 0.0738], ["O", 0.355, 0.4412, 0.4943], ["N", 0.7157, 0.0147, 0.7147], ["O", 0.5627, 0.8702, 0.6486], ["O", 0.226, 0.575, 0.2304], ["O", 0.1385, 0.73, 0.0477], ["Lu", 0.3518, 0.457, 0.3049], ["Ga", 0.1111, 0.49, 0.4557], ["O", 0.1292, 0.1486, 0.4078], ["Ga", 0.9923, 0.2551, 0.598], ["Ga", 0.0704, 0.1919, 0.263], ["Ga", 0.8546, 0.2352, 0.2066], ["O", 0.8292, 0.4715, 0.8183], ["O", 0.9934, 0.7874, 0.4552], ["Ga", 0.795, 0.9105, 0.9696], ["Ga", 0.2653, 0.6862, 0.3301], ["O", 0.423, 0.3942, 0.9162], ["O", 0.0979, 0.7417, 0.6853], ["O", 0.2278, 0.3058, 0.8014], ["O", 0.9038, 0.9551, 0.8621], ["O", 0.2201, 0.5213, 0.9677], ["O", 0.8538, 0.8023, 0.6883], ["O", 0.9665, 0.6766, 0.9309], ["O", 0.5097, 0.5882, 0.5391], ["O", 0.0698, 0.5173, 0.7899], ["Ga", 0.1966, 0.1594, 0.7672], ["Ga", 0.6634, 0.5094, 0.2432], ["O", 0.3415, 0.2067, 0.51], ["N", 0.7263, 0.1662, 0.2796], ["Ga", 0.2038, 0.0879, 0.0388], ["N", 0.683, 0.8077, 0.9239], ["Ga", 0.9725, 0.7186, 0.0878], ["O", 0.2847, 0.5292, 0.7087], ["Ga", 0.8373, 0.0909, 0.3911], ["Ga", 0.6746, 0.1081, 0.8374], ["Ga", 0.2523, 0.6132, 0.0802], ["Ga", 0.7972, 0.3519, 0.7188], ["N", 0.7273, 0.4682, 0.6247], ["N", 0.5971, 0.2745, 0.0488], ["O", 0.7734, 0.4155, 0.1719], ["O", 0.4818, 0.3617, 0.6977], ["O", 0.3551, 0.9994, 0.342], ["Ga", 0.6091, 0.4668, 0.5199], ["N", 0.2028, 0.6282, 0.4729], ["Ga", 0.9453, 0.683, 0.3455], ["O", 0.5702, 0.3201, 0.4866], ["Ga", 0.6103, 0.2176, 0.3753], ["Ga", 0.1549, 0.8538, 0.1433], ["Lu", 0.7667, 0.3738, 0.986]]}, "run_times": ["r²SCAN and HSE06 on the channel's crystal in our DFT code (4 atoms): 11 s on 16 vCPUs (Intel Xeon).", "melt, quench and vibrations of the glass with PET-MAD, 6 runs (123 atoms): 1,770 to 2,508 s each on 4 vCPUs (AMD EPYC).", "r²SCAN relaxation of the glass in our DFT code, 6 runs (123 atoms): 334 to 1,331 s each on 16 vCPUs (Intel Xeon).", "levels of the glass in our DFT code, once with HSE06 and twice with dielectric-dependent PBE0, 6 runs (123 atoms): 601 to 1,377 s each on 16 vCPUs (Intel Xeon).", "melt and quench of the insulator on the channel with PET-MAD, 10 runs (311 atoms): 1,170 to 2,218 s each on 16 vCPUs (AMD EPYC).", "r²SCAN relaxation of the stack in our DFT code, 10 runs (401 atoms): 516 to 1,323 s each on 16 vCPUs (Intel Xeon)."]}